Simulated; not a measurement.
{"formula": "RbKSiSe2S", "space_group": "C2/m", "property": "refractive index and optical absorption", "method": {"name": "r²SCAN+rVV10 by independent particles, moved to HSE06's gap, without excitons, local fields, phonons or spin–orbit coupling", "program": "dft", "known_error": "In our tests on 54 crystals with direct gaps over 1.2 eV, it missed the refractive index measured below the gap by 3% on average, while Abbe numbers were about a quarter too high, and absorption near the edge was often only half the measured."}, "notes": ["The onsets share the error of HSE06's gap. In our tests on 150 semiconductors to which it gave 1 to 4 eV, HSE06 missed the measured gap by 0.3 eV on average, and was up to about 1 eV too narrow in ionic ones.", "Coordinates of k are in the reciprocal axes of the conventional cell.", "The remaining notes are on the crystal's structure and ground state.", "The gap in r²SCAN+rVV10 is typically 20 to 30% too narrow, by our tests."], "values": {"refractive_index_at_long_wavelengths": 1.97, "electronic_permittivity": 3.89, "refractive_index_at_589_nm": 2.04, "refractive_index_at_589_nm_by_polarisation": {"along b": 1.93, "at 60° from c": 2.06, "at 26° from a": 2.12}, "birefringence_at_long_wavelengths": 0.152, "birefringence_at_589_nm": 0.185, "abbe_number": 20, "onset_of_direct_absorption_at_1_per_μm_eV": 3.96, "onset_above_band_gap_eV": 0.5, "onset_of_direct_absorption_at_10_per_μm_eV": 4.4, "direct_absorption_at_589_nm_per_μm": 0, "efficiency_of_an_ideal_solar_cell_0.5_μm_thick_by_direct_absorption_percent": 0.2}, "structure": {"cell": {"a": 13.51, "b": 6.873, "c": 9.571, "beta": 124.58}, "sites": [["Rb", "4i", 0.0825, 0, 0.3592], ["K", "4i", 0.3094, 0, 0.1891], ["Si", "4i", 0.3882, 0, 0.8262], ["Se", "4i", 0.2088, 0, 0.7848], ["Se", "4i", 0.3923, 0, 0.5975], ["S", "4g", 0, 0.264, 0]], "relaxed_in": "r²SCAN+rVV10", "starting_structure": "a calculated one from the Open Quantum Materials Database"}, "ground_state": {"method": "r²SCAN+rVV10", "program": "dft", "energy_above_hull_meV_per_atom": 6, "magnetic_order": "none"}, "notes_on_the_results": {"notes": ["Every transition is moved up by 0.63 eV, which makes the least direct gap 3.46 eV, as in HSE06. That is also its band gap.", "The transition across r²SCAN+rVV10's least direct gap, at the zone-boundary point k = (1, 0, −0.5), is forbidden or nearly so: its Kane energy 2|p|²/m is under 0.01 eV. The first transition at that point whose mean Kane energy is 1 eV or more lies 0.97 eV higher.", "Direct absorption that is under 1 per μm, but can still matter in a thick piece, begins at the least direct gap of 3.46 eV.", "Some polarisation reaches 1 per μm at 3.84 eV, and at 4.20 eV all of them do, a spread of 0.36 eV. The first polarisation lies at 26° from c and the last at 49° from c, 75° apart.", "Up to 10 eV, the mean ε₂, smoothed by 0.1 eV, has a peak of 7.9 at 8.1 eV."]}, "run_times": {"this_property": ["HSE06 single point with band energies (12 atoms, 30 k-points, bands at 5 k-points): 30 s on 16 vCPUs (Intel Xeon).", "r²SCAN+rVV10 single point with independent-particle optics (12 atoms, 48 k-points, 125 bands, k·p interpolation between the k-points): 69 s on 4 vCPUs (Intel Xeon).", "r²SCAN+rVV10 single point with independent-particle optics (12 atoms, 48 k-points, 1 k-point for the optics, 27 empty bands): 44 s on 4 vCPUs (Intel Xeon).", "Together these used 16 vCPU-minutes."]}}